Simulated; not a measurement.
{"formula": "Nb4CP2", "space_group": "P-62m", "property": "optical response and colour of a metal", "method": {"name": "r²SCAN", "program": "dft", "known_error": "In our tests on 21 metals, its reflectance near 633 nm missed the measured one by 4 percentage points in the median, but by 19 to 28 in copper, TiN and AuAl₂, and in an earlier test by 38 in VN."}, "notes": ["The spectrum is that of independent particles, without local fields or spin–orbit coupling. The free electrons' damping isn't calculated, but taken as 0.1 eV. The transitions between bands are smeared by 0.1 eV, and their lifetimes, which would smooth peaks and dips, are left out.", "A reflectance is a flat surface's at normal incidence, and the colour is that of its mirror reflection in daylight. They and ε are means over polarisations. The film is free-standing and has that mean ε, and the sunlight is AM1.5G. The sphere is far smaller than the wavelength, and a value for a range is a mean over photon energy.", "The lowest plasmon is taken as the first energy at which ε₁ rises through zero with an ε₂ under 2, or under 5 if that zero is sharp. The strongest peak of energy loss can lie far higher. Over 8 eV ε₁ often grazes zero, so the plasmon can be many eV wide, and another zero could have counted. Its energy hasn't been tested against measurement."], "values": {"unscreened_plasma_energy_of_free_electrons_eV": 2.9, "least_unscreened_plasma_energy_over_polarisations_eV": 2.52, "polarisation_of_plasmon_and_onset": "along c", "lowest_plasmon_eV": 21.52, "interband_onset_eV": null, "reflectance_percent": {"450 nm": 51, "550 nm": 54, "633 nm": 55, "650 nm": 55}, "permittivity_at_633_nm": {"ε1": 4.2, "ε2": 25}, "interband_ε2": {"0.5 eV": 82, "0.75 eV": 57, "1 eV": 35, "1.25 eV": 29, "1.5 eV": 27, "2 eV": 25, "3 eV": 18, "5 eV": 11}, "colour_CIELAB": {"L*": 79, "a*": 0, "b*": 3, "C*": 3}, "sunlight_absorbed_by_an_opaque_piece_percent": 42, "daylight_through_a_10_nm_film_percent": 19, "width_of_hyperbolic_range_eV": 0.0, "absorption_of_a_small_sphere_in_water_um2_per_um3": {"400 to 700 nm": 12, "700 to 1350 nm": 4.7}, "mean_interband_ε2_from_800_to_2500_nm": 42}, "structure": {"cell": {"a": 10.241, "c": 3.363}, "sites": [["Nb", "3f", 0.1839, 0, 0], ["Nb", "3f", 0.4673, 0, 0], ["Nb", "6k", 0.2077, 0.7553, 0.5], ["C", "3g", 0.3288, 0, 0.5], ["P", "1b", 0, 0, 0.5], ["P", "2c", "1/3", "2/3", 0], ["P", "3f", 0.7182, 0, 0]], "relaxed_in": "r²SCAN", "starting_structure": "a guess, made by putting other elements into another crystal's structure, and relaxing or resizing it with learned potentials"}, "ground_state": {"method": "r²SCAN", "program": "dft", "energy_above_hull_meV_per_atom": 3, "magnetic_order": "none"}, "notes_on_the_results": {"notes": ["The free electrons' plasma energy is 2.90 eV (2.5 across c and 3.5 along c). The plasmon is given for light polarised along c, where the crystal conducts best. That polarisation's ε₁ first rises through zero at 1.38 eV, but with an ε₂ of 23 that is too damped to count as a plasmon. The lowest zero that is sharp, or has little loss, is the plasmon at 21.52 eV.", "For light polarised along c, the ε₂ of the transitions between bands is already over 1 at 0.3 eV, the lowest energy that is looked at, so no onset is given. A clear window, in which it stays under 1 just above the plasmon, is looked for only where the plasmon lies under 5 eV.", "At 633 nm, depending on the polarisation, it reflects 56% across c and 53% along c, a contrast of 3 points.", "The absorption of a small sphere of it in water has no strong, clear peak between 0.5 and 5 eV, but rises to 41 μm² per μm³ by 5 eV. The sphere's plasmon needs ε₁ near −3.5 and a small ε₂.", "From 3.22 eV to 4.29 eV, ε₁ is negative for one polarisation and positive for another, and that is the widest of several such stretches. But to count as hyperbolic it has to be larger in size than ε₂ in both, and no such range is 0.05 eV wide. Within that stretch it comes nearest at 3.48 eV, where ε is −3.8 + 16i across c and 2.6 + 14i along c."]}, "run_times": {"this_property": ["r²SCAN single point with independent-particle optics (21 atoms, 325 k-points, 255 bands, k·p interpolation between the k-points): 65 s on 16 vCPUs (AMD EPYC)."]}}